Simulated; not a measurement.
{"formula": "Cs2NaYF6", "space_group": "Fm-3m", "property": "effective masses", "method": {"name": "r²SCAN without spin–orbit coupling or phonons, as the bare bands' conductivity masses, averaged over each edge's carriers at 300 K", "program": "The DFT code and BoltzTraP2 26.3.1", "known_error": "We have no test on bands as narrow as its holes', whose masses depend strongly on the functional, and whose real carriers often hop as small polarons, while in our tests the electrons' masses of 12 semiconductors were 8% off HSE06's."}, "notes": ["The distance to the next band is the least at one k-point, among the states within 0.1 eV of the edge.", "The remaining notes are on the crystal's structure and ground state.", "The gap of a halide in r²SCAN is typically 25 to 35% too narrow, by our tests."], "values": {"electron_mass_mₑ": 0.47, "electron_density_of_states_mass_mₑ": 0.46, "effective_density_of_conduction_states_at_300_K_per_cm3": 7.9e+18, "conduction_bottom_at": "Γ", "distance_to_the_next_conduction_band_eV": 0.81, "hole_mass_mₑ": 11, "hole_density_of_states_mass_mₑ": 30, "effective_density_of_valence_states_at_300_K_per_cm3": 4.2e+21, "valence_top_at": "Γ", "distance_to_the_next_valence_band_eV": 0.0}, "structure": {"cell": {"a": 9.025}, "sites": [["Cs", "8c", 0.25, 0.25, 0.25], ["Na", "4a", 0, 0, 0], ["Y", "4b", 0.5, 0.5, 0.5], ["F", "24e", 0.2589, 0, 0]], "relaxed_in": "r²SCAN", "starting_structure": "a calculated one from the Materials Project"}, "ground_state": {"method": "r²SCAN", "program": "dft", "energy_above_hull_meV_per_atom": 0, "magnetic_order": "none"}, "notes_on_the_results": {"notes": ["Three bands meet at the valence top."]}, "run_times": {"this_property": ["r²SCAN single point with band energies, 3 runs (10 atoms, 4×4×4 k-mesh): from 7 s (bands at 20 k-points) to 15 s (bands at 111 k-points) on 4 vCPUs (AMD EPYC), summing to 31 s.", "r²SCAN single point with band energies, 2 runs (10 atoms, 4×4×4 k-mesh, bands at 320 k-points): 6 to 14 s each on 16 vCPUs (AMD EPYC).", "BoltzTraP2, band interpolation and Boltzmann transport (10 atoms, 12 bands, 161 irreducible k-points): 9 s on 4 vCPUs (Intel Xeon).", "Together these used 8.0 vCPU-minutes."]}}